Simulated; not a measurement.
{"formula": "BaZnO2", "space_group": "P3_121", "property": "Pockels effect", "method": {"name": "r²SCAN perturbation theory for χ⁽²⁾, the Raman tensors, the Born charges and the vibrations at Γ, in a clamped cell at 0 K and at low optical frequency", "program": "The DFT code, with our own scripts for combining those by Veithen, Gonze and Ghosez's formula", "known_error": "In our tests on ten bulk crystals with gaps over 1.5 eV in r²SCAN, a main entry was typically 16% from the measured one and 0.6 to 1.3 times it, but three or four times off against films of AlN and GaN, and other entries were rougher."}, "notes": ["r is in Voigt's notation, with x along a and z along c. Symmetry gives the entries that aren't listed, and all change sign in the inverted crystal.", "Each largest value is over all polarisations of the light and directions of the field. The field's sense, which isn't given, is the one that makes r positive, and its parts' signs follow that.", "A field E changes the refractive index n by −n³rE/2.", "r²SCAN can make the gap of an oxide of Zn far too narrow and the electrons' response too large, as in our tests it made ZnO's d₃₃ three times what Zu et al. (arXiv:2304.14532) measured.", "The remaining notes are on the crystal's structure and ground state.", "The gap in r²SCAN is typically 20 to 30% too narrow, by our tests."], "values": {"largest_r_pm_per_V": 4.16, "largest_n3r_pm_per_V": 31.5, "largest_n3r_over_the_permittivity_along_the_field_pm_per_V": 2.39, "of_the_largest_r": {"light_polarised": "along a", "field": "along a", "electrons_part_pm_per_V": 1.26, "ions_part_pm_per_V": 2.89, "clamped_permittivity_along_the_field": 13.2, "vibrations_that_give_most": [{"frequency_cm-1": 261, "part_pm_per_V": 1.41, "kinetic_energy": "67% on O and 31% on Zn"}, {"frequency_cm-1": 166, "part_pm_per_V": 1.08, "kinetic_energy": "44% on Zn, 40% on O and 15% on Ba"}, {"frequency_cm-1": 138, "part_pm_per_V": 0.47, "kinetic_energy": "50% on Zn, 37% on Ba and 12% on O"}]}, "r_pm_per_V": {"r11": -4.15, "r41": -0.11}, "electrons_parts_pm_per_V": {"r11": -1.26, "r41": 0.0}, "ions_parts_pm_per_V": {"r11": -2.89, "r41": -0.11}, "refractive_indices_for_light_polarised": {"across c": 1.965, "along c": 1.977}}, "structure": {"cell": {"a": 5.881, "c": 6.729}, "sites": [["Ba", "3a", 0.346, 0, "1/3"], ["Zn", "3b", 0.4162, 0, "5/6"], ["O", "6c", 0.1272, 0.7036, 0.9593]], "relaxed_in": "r²SCAN", "starting_structure": "a measured one from the Crystallography Open Database"}, "ground_state": {"method": "r²SCAN", "program": "dft", "energy_above_hull_meV_per_atom": 0, "magnetic_order": "none"}, "notes_on_the_results": {"notes": ["The electrons' response keeps r²SCAN's own gap, which is about 2.9 eV on its k-mesh, though a mesh can miss the band edges. The cell is clamped, as above its acoustic resonances, so the part that a piezoelectric strain adds is left out.", "The product n³r is largest for about the same light and field as r.", "The ratio of n³r to the clamped permittivity along the field is largest for about the same light and field as r."]}, "run_times": {"this_property": ["r²SCAN DFPT Raman tensors and χ⁽²⁾ with their ground state (12 atoms, 4×4×4 k-mesh, 384-point k-mesh for the field's response in a reduced basis): 32 min on 16 vCPUs (Intel Xeon).", "r²SCAN DFPT Γ-point phonons, permittivity and Born charges with their ground state (12 atoms, 100 k-points, 144-point k-mesh for the field's response in a reduced basis): 3.6 min on 16 vCPUs (AMD EPYC).", "Together these used 9.4 vCPU-hours."]}}